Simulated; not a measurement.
{"formula": "BaCuThS4", "space_group": "P2_1/m", "property": "band gap", "method": {"name": "HSE06, without phonons or spin–orbit coupling, but for the values that name the coupling", "program": "dft", "known_error": "In our tests HSE06 closed several narrow gaps, of up to 0.3 eV, and an optical one of 0.75 eV. A zero can also be false where the real crystal has a lower symmetry."}, "notes": ["The calculation keeps the crystal's symmetry, so it could miss a gap that needs orbitals or charges to order, or atoms to pair."], "values": {"band_gap_eV": 0.0, "band_gap_with_spin_orbit_eV": 0.0}, "structure": {"cell": {"a": 6.814, "b": 5.837, "c": 8.685, "beta": 107.4}, "sites": [["Ba", "2e", 0.2386, 0.25, 0.4387], ["Cu", "2e", 0.7369, 0.25, 0.8172], ["Th", "2e", 0.2357, 0.25, 0.9385], ["S", "2e", 0.9215, 0.25, 0.0853], ["S", "2e", 0.9326, 0.25, 0.6448], ["S", "4f", 0.4863, 0.5137, 0.7795]], "relaxed_in": "r²SCAN", "starting_structure": "a calculated one from the Alexandria database"}, "ground_state": {"method": "r²SCAN", "program": "dft", "energy_above_hull_meV_per_atom": 24, "band_gap_eV": 0.0, "band_gap_with_spin_orbit_eV": 0.0, "magnetic_order": "none"}, "notes_on_the_results": {"notes": ["When HSE06 is made self-consistent with spin–orbit coupling, there is still no gap."]}, "run_times": {"this_property": ["HSE06 single point with band energies (14 atoms, 48 k-points, bands at 9 k-points): 75 s on 16 vCPUs (Intel Xeon).", "HSE06 single point (14 atoms, 48 k-points): 29 s on 16 vCPUs (Intel Xeon).", "r²SCAN+SOC single point with band energies (14 atoms, 80 k-points, with a search for the band edges over many further k-points): 51 s on 16 vCPUs (Intel Xeon).", "HSE06+SOC single point with band energies (14 atoms, 48 k-points, bands at 1 k-point): 4.9 min on 32 vCPUs (Intel Xeon).", "Together these used 3.3 vCPU-hours."]}}